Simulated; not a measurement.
{"formula": "RhSbO4", "space_group": "Cmmm", "property": "orbital make-up of the electronic states", "method": {"name": "r²SCAN, with Löwdin's projections of the states", "program": "our DFT code", "known_error": "In our tests on 61 crystals, our DFT code and VASP agreed within 0.05 eV on a centre and 1 point on a share nine times in ten, but another choice of orbitals often changes a share by 10 to 60% of itself, and typically moves a centre by 0.1 eV, or by 0.3 for an early metal's d and 0.7 for a metal's p."}, "notes": ["Our DFT code projects the states on free atoms' orbitals, made orthogonal by Löwdin's method, and our own script averages over energy, so counts and shares are approximate.", "A shell's centre is the mean energy of the middle 80% of its filled states, over all its element's atoms, and its marks are the means around their 10% and 90% points. Its count includes its share of the bonds, so a formally empty shell has one too.", "What a shell has below the lowest energy that is counted, as in the 2s bands of N, O and F, is left out, so its count can be short.", "Energies are from the Fermi level, and states are counted down to −12 eV, or −17 for Sb 5s. A shell may have gaps between its marks, so its centre is a mean and needn't be a level. Weight in a distant band can pull a mark far out, and the centre too.", "Densities of states are of both spins, and are converged to about 5%, except beside narrow peaks and in dips. Those at the Fermi level are averaged over about 0.1 eV, so beside a steep edge they take in its tail.", "The rest of the states lies in shells that aren't named, such as most elements' outer s, or in no orbital, as between the atoms. Most metals' empty p shells aren't projected on, so their neighbours' counts and shares take in part of that weight.", "These states are calculated without spin–orbit coupling, which would split Sb 5p.", "The remaining notes are on the crystal's structure and ground state.", "The ground state's two gaps alone don't show whether spin–orbit coupling has inverted the bands."], "caution": "The crystal's structure or ground state is in some doubt; see the notes after the results.", "structure": {"cell": {"a": 6.432, "b": 6.557, "c": 3.167}, "sites": [["Rh", "2a", 0, 0, 0], ["Sb", "2c", 0.5, 0, 0.5], ["O", "4h", 0.1959, 0, 0.5], ["O", "4i", 0, 0.3088, 0]], "relaxed_in": "r²SCAN", "starting_structure": "a calculated one from the Alexandria database"}, "values": {"filled_shells": {"Rh 4d": {"electrons_per_atom": 7.2, "centre_eV": -2.75, "lower_mark_eV": -6.9, "upper_mark_eV": -0.6}, "Sb 5s": {"electrons_per_atom": 0.7, "centre_eV": -10.21, "lower_mark_eV": -11.2, "upper_mark_eV": -4.8}, "Sb 5p": {"electrons_per_atom": 1.1, "centre_eV": -6.98, "lower_mark_eV": -8.3, "upper_mark_eV": -3.6}, "O 2p": {"electrons_per_atom": 5.0, "centre_eV": -4.96, "lower_mark_eV": -8.2, "upper_mark_eV": -2.3}}, "states_at_the_fermi_level_per_eV_per_atom": 0.057, "mean_states_per_eV_per_atom_in_ranges_from_the_fermi_level": {"−1.5 to 0 eV": 0.53, "−0.3 to 0 eV": 0.17, "0 to 0.3 eV": 0.022, "0 to 1.5 eV": 0.092}, "shares_at_the_fermi_level_percent": {"Rh 4d": 55, "O 2p": 38, "Sb 5s": 3, "the rest": 4}, "states_at_the_fermi_level_per_eV_per_atom_of_its_element": {"Rh 4d": 0.19, "Sb 5s": 0.011, "Sb 5p": 0.001, "O 2p": 0.032}}, "ground_state": {"method": "r²SCAN", "program": "our DFT code", "energy_above_hull_meV_per_atom": 34, "magnetic_order": "none"}, "notes_on_the_results": {"notes": ["Within 1.5 eV of the Fermi level the density of states, per eV and atom and averaged over about 0.1 eV, is highest (1.11) at −1.40 eV. It stays above half of that from −1.63 to −0.98 eV, which reaches beyond those 1.5 eV. Within 1.5 eV of the Fermi level it is lowest (0.020) at +0.20 eV.", "The remaining notes are on the crystal's structure and ground state.", "The crystal lies 34 meV per atom above another structure of this formula, one from the Materials Project in space group I4_1md.", "The ground state's bands, in r²SCAN, touch or overlap only slightly, and that functional can close a real gap."]}, "run_times": {"this_property": ["Our DFT code, r²SCAN single point with density of states (6 atoms, 704 k-points, 4,116-point k-mesh for the density of states): 12 s on 16 vCPUs (Intel Xeon)."]}}